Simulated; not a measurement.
{"formula": "DyMoO4Cl", "space_group": "C2/m", "property": "refractive index and optical absorption", "method": {"name": "r²SCAN by independent particles, moved to HSE06's gap, without excitons, local fields, phonons or spin–orbit coupling", "program": "our DFT code"}, "notes": ["The 4f electrons of Dy are held in the core, so every transition from or to them is missing, and the real crystal can absorb light below these onsets.", "The onsets share the error of HSE06's gap. In our tests on 25 oxides of early transition metals to which it gave 2 to 4 eV, HSE06 missed the measured gap, mostly an edge of absorption, by 0.4 eV on average, and was usually too wide.", "Coordinates of k are in the reciprocal axes of the conventional cell.", "The remaining notes are on the crystal's structure and ground state.", "Dy is calculated as trivalent, with its 4f electrons held in the core, so their moment and levels are left out. Its PAW file is pslibrary's, regenerated with an added f projector that was set by agreement with VASP.", "The gap in r²SCAN is usually too narrow, but the 4f levels that are left out, above all Pr's and Tb's, can really lie inside a wide gap, and make the real one narrower still."], "structure": {"cell": {"a": 10.223, "b": 7.224, "c": 6.82, "beta": 107.25}, "sites": [["Dy", "4i", 0.2229, 0, 0.1105], ["Mo", "4i", 0.3625, 0, 0.7315], ["O", "4i", 0.2953, 0, 0.4654], ["O", "4i", 0.4584, 0, 0.2007], ["O", "8j", 0.1997, 0.3106, 0.1529], ["Cl", "4i", 0.0092, 0, 0.7636]], "relaxed_in": "r²SCAN", "starting_structure": "a calculated one from the Materials Project"}, "values": {"refractive_index_at_long_wavelengths": 1.96, "electronic_permittivity": 3.82, "refractive_index_at_589_nm": 2.0, "refractive_index_at_589_nm_by_polarisation": {"along b": 1.91, "along c": 2.04, "perpendicular to the bc plane": 2.05}, "birefringence_at_long_wavelengths": 0.122, "birefringence_at_589_nm": 0.134, "abbe_number": 28, "onset_of_direct_absorption_at_1_per_μm_eV": 4.43, "onset_above_band_gap_eV": 0.63, "onset_of_direct_absorption_at_10_per_μm_eV": 5.06, "direct_absorption_at_589_nm_per_μm": 0, "efficiency_of_an_ideal_solar_cell_0.5_μm_thick_by_direct_absorption_percent": 0.0}, "ground_state": {"method": "r²SCAN", "program": "our DFT code", "energy_above_hull_meV_per_atom": 0, "magnetic_order_without_4f_moments": "none"}, "notes_on_the_results": {"notes": ["Every transition is moved up by 0.88 eV, which makes the least direct gap 4.17 eV, as in HSE06. The band gap in HSE06 is 3.80 eV, and without phonons nothing is absorbed between the two.", "The transition across r²SCAN's least direct gap, at a point near k = (0.03, 0.02, 0.08), is forbidden or nearly so: its Kane energy 2|p|²/m is under 0.01 eV. The first transition at that point whose mean Kane energy is 1 eV or more lies 1.67 eV higher.", "Some polarisation reaches 1 per μm at 4.40 eV, and at 4.61 eV all of them do, a spread of 0.21 eV. The first polarisation lies nearly perpendicular to the bc plane and the last perpendicular to the ab plane, 78° apart.", "Up to 11 eV, the mean ε₂, smoothed, has peaks of 4.8 at 6.1 eV and 5.7 at 9.3 eV."], "on_the_method": {"known_error": "We have no test with 4f electrons held in the core, and in our tests on 54 other crystals with direct gaps over 1.2 eV, it missed the refractive index measured below the gap by 3% on average."}}, "run_times": {"this_property": ["Our DFT code, HSE06 single point with band energies (14 atoms, 48 k-points, bands at 5 k-points): 65 s on 16 vCPUs (AMD EPYC).", "Our DFT code, r²SCAN single point with independent-particle optics, 2 runs (14 atoms, 72 k-points): 17 s (1 k-point for the optics, 45 empty bands) and 5.1 min (69 empty bands) on 4 vCPUs (AMD EPYC).", "Together these used 39 vCPU-minutes."]}}